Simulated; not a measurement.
{"formula": "RhIr5", "space_group": "P4/mmm", "property": "Bader charges", "method": {"name": "r²SCAN, with Bader's analysis of the density", "program": "our DFT code", "known_error": "In our tests on over 100 crystals, our DFT code's and VASP's mean charges of an element differed by 0.01 e in the median, and by about 0.3 e at most, in perchlorates, where our DFT code's match a calculation with all the electrons."}, "notes": ["Sites are numbered by element in the order of the structure's list, and are given only where an element's atoms differ by 0.05 e or more.", "A Bader charge is not an oxidation state: in a salt it's usually smaller, and in an alloy it also counts how the atoms share the space.", "Our own script averages the atoms' charges, and gives any maximum of the density on a bond between two like atoms of a non-metal or metalloid to those atoms.", "Electrons between the atoms, as in an electride, count as an atom's unless the density has a maximum there.", "The values leave out spin–orbit coupling."], "structure": {"cell": {"a": 2.713, "c": 11.511}, "sites": [["Rh", "1a", 0, 0, 0], ["Ir", "1d", 0.5, 0.5, 0.5], ["Ir", "2g", 0, 0, 0.3322], ["Ir", "2h", 0.5, 0.5, 0.167]], "relaxed_in": "r²SCAN", "starting_structure": "a calculated one from the Alexandria database"}, "values": {"mean_charges_e": {"Rh": 0.09, "Ir": -0.02}, "charges_of_unlike_sites_e": {"Ir1": -0.01, "Ir2": 0.01, "Ir3": -0.05}, "mean_basin_volumes_Å3": {"Rh": 13.2, "Ir": 14.3}}, "ground_state": {"method": "r²SCAN", "program": "our DFT code", "energy_above_hull_meV_per_atom": 6, "magnetic_order": "none"}, "run_times": {"this_property": ["Our DFT code, r²SCAN single point with Bader charges (6 atoms, 972 k-points): 20 s on 4 vCPUs (AMD EPYC)."]}}